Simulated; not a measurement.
{"formula": "CsPrP4O12", "space_group": "P2_1", "property": "Bader charges", "method": {"name": "r²SCAN, with Bader's analysis of the density", "program": "our DFT code", "known_error": "In our tests on ten compounds of lanthanides with 4f in the core, our DFT code's charge on the lanthanide was 0.03 to 0.08 e higher than VASP's, and no other element's differed by more."}, "notes": ["Sites are numbered by element in the order of the structure's list, and are given only where an element's atoms differ by 0.05 e or more.", "A Bader charge is not an oxidation state: in a salt it's usually smaller, and in an alloy it also counts how the atoms share the space.", "Our own script averages the atoms' charges, and gives any maximum of the density on a bond between two like atoms of a non-metal or metalloid to those atoms.", "The remaining notes are on the crystal's structure and ground state.", "A real form can lie above another if it is made at high pressure or temperature. DFT can also misrank two forms, as r²SCAN puts rutile above anatase, and hcp Co above bcc.", "Pr is calculated as trivalent, with its 4f electrons held in the core, so their moment and levels are left out. Its PAW file is pslibrary's, regenerated with an added f projector that was set by agreement with VASP.", "Pr's filled 4f level can really lie above the anions' bands, and narrow the gap greatly.", "The gap in r²SCAN is usually too narrow, unless a real 4f level lies inside it."], "values": {"mean_charges_e": {"Cs": 0.93, "Pr": 2.44, "P": 3.87, "O": -1.57}, "charges_of_unlike_sites_e": {"O1": -1.56, "O2": -1.55, "O3": -1.55, "O4": -1.61, "O5": -1.61, "O6": -1.62, "O7": -1.56, "O8": -1.55, "O9": -1.55, "O10": -1.55, "O11": -1.55, "O12": -1.61}, "mean_basin_volumes_Å3": {"Cs": 38.0, "Pr": 16.8, "P": 2.9, "O": 17.0}}, "structure": {"cell": {"a": 7.201, "b": 9.274, "c": 8.862, "beta": 99.48}, "sites": [["Cs", "2a", 0.1706, 0.0057, 0.1759], ["Pr", "2a", 0.2986, 0.8412, 0.6974], ["P", "2a", 0.1459, 0.4676, 0.5436], ["P", "2a", 0.1939, 0.4141, 0.2277], ["P", "2a", 0.4163, 0.6147, 0.0708], ["P", "2a", 0.4398, 0.2331, 0.6265], ["O", "2a", 0.0069, 0.87, 0.8159], ["O", "2a", 0.0391, 0.8936, 0.4906], ["O", "2a", 0.1584, 0.6037, 0.6323], ["O", "2a", 0.2259, 0.4984, 0.3882], ["O", "2a", 0.2269, 0.5414, 0.113], ["O", "2a", 0.2912, 0.3583, 0.6395], ["O", "2a", 0.3451, 0.3038, 0.2331], ["O", "2a", 0.3468, 0.0909, 0.5941], ["O", "2a", 0.358, 0.6864, 0.9221], ["O", "2a", 0.4227, 0.7865, 0.4682], ["O", "2a", 0.4253, 0.0094, 0.9096], ["O", "2a", 0.4549, 0.7389, 0.1979]], "relaxed_in": "r²SCAN", "starting_structure": "a measured one from the Crystallography Open Database"}, "ground_state": {"method": "r²SCAN", "program": "our DFT code", "energy_above_hull_meV_per_atom": 6, "magnetic_order_without_4f_moments": "none"}, "notes_on_the_results": {"notes": ["The basins leave out 7% of the cell, where the density is under 0.001 electrons per bohr³.", "The remaining notes are on the crystal's structure and ground state.", "The crystal lies 6 meV per atom above another structure of this formula, a measured one (COD 2213298) in space group P2_1/c."]}, "run_times": {"this_property": ["Our DFT code, r²SCAN single point with Bader charges (36 atoms, 60 k-points): 43 s on 16 vCPUs (AMD EPYC)."]}}